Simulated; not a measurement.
{"formula": "Eu6In2NH", "space_group": "Fm-3m", "property": "magnetic ground state among collinear orders", "method": {"name": "r²SCAN+rVV10", "program": "dft", "known_error": "On compounds whose moments are Eu's in our tests, it told rightly whether a magnet has a net moment or is an antiferromagnet in 40 of 65, gave a net moment to 25 of the 51 antiferromagnets, and gave moments to all 6 that have no magnetic order. Its competing phases and elements may have used any of our builds. Put on one zero, their energies agreed within 0.13 meV per atom in nine of ten, but about one magnetic run in fifty ended in another state."}, "notes": ["The moments are spins alone, and a site's is that within a sphere whose radius is about 0.4 of its atom's shortest bond.", "r²SCAN can make the volume of a compound of divalent Eu 5% too small. It also binds trivalent Eu too weakly, by about 0.6 eV for each Eu atom beyond its usual error, in our test against measurement."], "caution": "Some of these results are doubtful; see the notes after them.", "values": {"magnetic_order": "antiferromagnetic", "kind_of_order_is_decided_in_this_method": false, "net_moment_μB_per_formula_unit": 0.0, "site_moments_μB": {"Eu": [6.66, -6.66, 6.63, -6.63], "N": [0.22, -0.22]}, "list_of_orders": [{"order": "spins opposed in none of the Eu–Eu pairs at 3.48 Å, half at 3.67 Å and none at 4.91 Å", "energy_meV_per_magnetic_atom": -4.5}, {"order": "the ground state's order (spins opposed in none of the Eu–Eu pairs at 3.48 Å, 2/3 at 3.67 Å and none at 4.91 Å)", "energy_meV_per_magnetic_atom": -3.6}, {"order": "spins opposed in half of the Eu–Eu pairs at 3.48 Å, none at 3.67 Å and all at 4.91 Å", "energy_meV_per_magnetic_atom": -1.9}, {"order": "spins opposed in 2/3 of the Eu–Eu pairs at 3.48 Å, none at 3.67 Å and none at 4.91 Å", "energy_meV_per_magnetic_atom": -1.5}, {"order": "parallel spins", "energy_meV_per_magnetic_atom": 0}]}, "structure": {"cell": {"a": 10.131}, "sites": [["Eu", "24e", 0.242, 0, 0], ["In", "8c", 0.25, 0.25, 0.25], ["N", "4a", 0, 0, 0], ["H", "4b", 0.5, 0.5, 0.5]], "relaxed_in": "r²SCAN+rVV10", "starting_structure": "a guess, made by putting other elements into another crystal's structure, and relaxing or resizing it with learned potentials"}, "ground_state": {"method": "r²SCAN+rVV10", "program": "dft", "energy_above_hull_meV_per_atom": 0}, "notes_on_the_results": {"notes": ["By their coarse meshes of k-points, the list's energies can be several meV off.", "The magnetic order is undecided, since the lowest states are too close to rank with confidence. One of them has a net moment of 43.2 μB per formula unit, and the values are for another. Spins are parallel out to 3.47 Å, and opposed in 2/3 of the Eu–Eu pairs at 3.70 Å and in none at 4.90 Å. The pairs that N bridges at over 140° are Eu–N–Eu at 4.90 Å (180°), all parallel.", "This is the lowest state found from 13 collinear starts. The list's distances and energies, per Eu, are from rougher runs with fewer k-points, on the structure relaxed from parallel spins. With the two compared states relaxed and with the full k-points, this state lies 3.7 meV per Eu below parallel spins. The order that is lowest in the list has no final run to set against this one, so the pattern of the opposed spins is in doubt. The list leaves out further states, from +15.8 up.", "In its magnetic order, a distortion strains the crystal by up to 1.7% and shifts atoms by up to 0.02 Å, which is averaged out in the structure that is given. Before that averaging, 2/3 of Eu has 1 N at 2.44 Å and 1/3 has 1 N at 2.48 Å.", "r²SCAN puts europium's filled 4f states too high, which often closes a gap. In that functional the crystal's electrons nearly fill whole bands, so the real one may well be a semiconductor.", "r²SCAN+rVV10 can choose the wrong magnetic order in a metal."]}}